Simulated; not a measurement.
{"formula": "CaAl2O4", "space_group": "P2_1", "property": "large polarons", "method": {"name": "r²SCAN, by Fröhlich's model and Feynman's solution of it, from the band masses, the Born charges and the vibrations at Γ", "program": "dft", "known_error": "In our tests on six simple semiconductors and halides, the electrons' coupling lay within 20% of the value that follows from measurements in five (listed by Devreese, arXiv:cond-mat/0004497) and was half of it in CuCl (whose measured phonon we took from memory), and holes, edges of d or f bands and compounds of Pb, Bi or Po weren't tested."}, "notes": ["Masses are in electron masses, at the polar phonons' energy from each band edge, and α is the Fröhlich coupling. The model leaves out short-range forces, which can trap a carrier whatever its α.", "Here k is in the reciprocal vectors of the cell that is given.", "The remaining notes are on the crystal's structure and ground state.", "The gap in r²SCAN is typically 20 to 30% too narrow, by our tests."], "caution": "The crystal's structure or ground state is in some doubt; see the notes after the results.", "structure": {"cell": {"a": 5.072, "b": 8.63, "c": 8.19, "beta": 94.89}, "sites": [["Ca", "2a", 0.2027, 0, 0.0306], ["Ca", "2a", 0.2625, 0.0062, 0.4693], ["Al", "2a", 0.1997, 0.6792, 0.3208], ["Al", "2a", 0.2105, 0.683, 0.7125], ["Al", "2a", 0.2857, 0.343, 0.8149], ["Al", "2a", 0.2817, 0.3528, 0.2034], ["O", "2a", 0.0591, 0.8145, 0.8369], ["O", "2a", 0.08, 0.4966, 0.7399], ["O", "2a", 0.0911, 0.1743, 0.8142], ["O", "2a", 0.0943, 0.7347, 0.5117], ["O", "2a", 0.3624, 0.5008, 0.3451], ["O", "2a", 0.3806, 0.4105, 0.0135], ["O", "2a", 0.4155, 0.8289, 0.2747], ["O", "2a", 0.4406, 0.1765, 0.2632]], "relaxed_in": "r²SCAN", "starting_structure": "a guess, made by putting other elements into another crystal's structure, and relaxing or resizing it with learned potentials"}, "values": {"electron_frohlich_coupling": 2.61, "electron_polaron_binding_meV": 163, "electron_polaron_mass_m_e": 0.76, "hole_frohlich_coupling": 7.71, "hole_polaron_binding_meV": null, "hole_polaron_mass_m_e": null, "mean_longitudinal_polar_phonon_meV": 60}, "ground_state": {"method": "r²SCAN", "program": "dft", "energy_above_hull_meV_per_atom": 15, "magnetic_order": "none"}, "notes_on_the_results": {"notes": ["ε∞ is 2.77 and ε₀ is 8.74, and 1/ε∞ − 1/ε₀, as a mean over directions, is 0.245. The longitudinal polar modes that screen most lie between 22 and 116 meV. One mean stands for them only roughly.", "Electrons, at Γ: the conductivity mass is 0.45, and α uses ⟨√m⟩² = 0.45. Summed over the polar modes, α is 2.61, and with a mean phonon of 60 meV the length √(ħ/2mω) is 11.9 Å. The polaron is bound by 163 meV, and its mass is 0.76.", "Holes, at the zone-boundary point k = (0.5, 0, 0): the conductivity mass is 3.5, and α uses ⟨√m⟩² = 3.8. Summed over the polar modes, α is 7.71, and with a mean phonon of 60 meV the length √(ħ/2mω) is 4.1 Å. The polaron is bound by 550 meV, and its mass is 150. By direction and band, the masses run from about 2.0 to 6.0 or more, so one mass stands for them only roughly. The polaron's binding and mass count as no value, since so strongly coupled a carrier may well trap itself and hop, which a large polaron's model doesn't describe.", "The remaining notes are on the crystal's structure and ground state.", "The crystal lies 15 meV per atom above another structure of this formula, one from the Materials Project in space group P2_1/m."]}, "run_times": {"this_property": ["r²SCAN DFPT Γ-point phonons, permittivity and Born charges with their ground state (28 atoms, 36 k-points, further k-points of its own for the field's response): 78 s on 16 vCPUs (AMD EPYC).", "r²SCAN single point with band energies, 2 runs (28 atoms, 36 k-points, bands at 105 k-points): 32 to 33 s each on 16 vCPUs (AMD EPYC).", "Together these used 38 vCPU-minutes."]}}